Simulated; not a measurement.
{"material": "amorphous SiO₂/largely crystalline HfO₂ with an oxide layer of 75% Nb and 25% Sn", "family": "dipole layers between amorphous silica and largely crystalline hafnia", "design": {"dopant": "Nb", "codopant": "Sn", "share": 25}, "added_cations_1e14_per_cm2": {"Nb": 5.44, "Sn": 1.81}, "method": "Learned potentials made this structure. NEP89 quenched the two films, and PET-MAD relaxed them, and then, with every mass set to 25 u, melted the middle of the stack at 5000 K, held it at 3200 K for 4.5 ps, cooled it to 1400 K in 9 ps and then to 100 K, and relaxed it. r²SCAN at 500 eV (PAW, Γ point, dipole correction) then relaxed it for up to 12 steps, towards 0.12 eV/Å. Atoms tagged 0 stayed where the potentials put them, and those tagged 2 moved as one body. The undoped stacks' and crystalline oxides' values were calculated beforehand in the DFT code, with the same PAW files. A threshold shift is the vacuum step of a blank, which is the same stack with a layer of HfO₂, less this stack's.", "check_against_measurements": "This method missed its check: for six elements, differences between mean shifts were 0.32 V off, where 0.25 was allowed and predicting no change gives 0.44. That supports a large change's direction, and not its size. The other quantities are unchecked. No measured shift was compared for Nb. No measured shift was compared for Sn.", "limits": "There is no silicon channel, gate metal or fixed charge, and the layer was put at the interface by hand. The potentials have no explicit long-range electrostatics. PET-MAD's energies favour large dipoles more than r²SCAN's do, so it probably exaggerates differences between layers. The slab's free faces can set its gap. The melt's height is fixed by an assumed volume for each oxide, which the added thickness mostly repeats.", "note": "This is one small glass. Its step scatters from glass to glass by 0.6 to 1.2 V, depending on the layer, so only the mean of many is a prediction. A state's shares are as the DFT code divides it among the atoms, and another division would give other shares.", "zero_of_the_shifts": "The blank only adds HfO₂ to HfO₂, which should shift nothing, yet its vacuum step lies 0.26 ± 0.05 V from that of the stack with no layer, for an unknown cause. So the zero of these shifts is unsure by about that much, and those from the blank were mostly more negative than the measured ones. This layer's mean shift is negative from the blank and positive from the stack with no layer, so the calculation doesn't show which way it moves a threshold.", "threshold_shift_of_all_cells_V": {"mean": -0.261, "standard_error": 0.077, "cells": 123, "mean_from_the_stack_with_no_layer": 0.012}, "r2SCAN": {"vacuum_step_hafnia_less_silica_eV": -1.23, "slab_gap_eV": 3.49, "highest_filled_state_shares": {"Si": 0.0, "O": 0.95, "Hf": 0.04, "Nb": 0.01, "Sn": 0.0}, "lowest_empty_state_shares": {"Si": 0.01, "O": 0.32, "Hf": 0.04, "Nb": 0.63, "Sn": 0.0}, "threshold_shift_V": -0.375, "largest_force_left_eV_per_angstrom": 0.082, "dopants": {"Nb": {"effective_coordination_number": 5.04, "oxygen_bond_angstrom": 1.937, "share_of_its_oxygens_on_Si": 0.52, "share_of_its_oxygens_on_Hf": 0.55}, "Sn": {"effective_coordination_number": 4.92, "oxygen_bond_angstrom": 1.999, "share_of_its_oxygens_on_Si": 0.4, "share_of_its_oxygens_on_Hf": 0.5}}, "Si_O_Si_bridges": 37, "oxygens_on_one_Si": 22, "O_O_bonds": 0}, "structure_from_the_learned_potentials": {"cell_angstrom": [10.5, 10.5, 30.0], "elements": "Si Si O O Si O O Si O Si Si Si O O O O Si Si O O O O Si O O O O O Si O Si O O O O O Si O Si O Si O O O O O O O O O Si O Si Si Si Si O Si O O O O O Si Si O O O O O O Si O Hf O Hf O O O O O O O O O Hf O Hf Hf O O O O O O Hf Hf O Hf Hf O O O O O O Hf Hf O Hf Hf Hf O O Hf O Hf O O Hf O Hf O O Hf Hf O Hf O O O O O O Hf O O O O Hf O Hf O O O Nb O O O O O O Nb O O O Sn O Nb O Sn O O Nb Nb O O Nb O O O", "tags": "011000010001101000101101010110100101011010111000000101110001111011010101222121111121211212211212111121122221112122212222222212112221112211221111111111111111111111111111111", "positions_angstrom": [[4.136, 7.156, 6.44], [5.19, 3.427, 15.825], [7.831, 2.359, 11.082], [8.192, 3.64, 8.758], [0.783, 10.255, 6.092], [3.46, 0.611, 9.124], [5.888, 6.121, 8.659], [3.716, 7.396, 11.966], [10.328, 5.417, 8.037], [1.398, 2.364, 6.586], [1.23, 7.497, 6.011], [2.3, 7.55, 15.918], [8.023, 9.671, 10.69], [1.045, 3.868, 6.162], [3.08, 2.647, 10.467], [9.166, 0.664, 8.957], [3.33, 0.616, 7.517], [4.938, 7.411, 9.056], [4.203, 4.203, 14.811], [4.761, 0.127, 6.978], [6.267, 2.469, 15.121], [8.475, 4.868, 11.103], [5.347, 4.935, 7.637], [5.546, 0.399, 12.087], [4.253, 4.158, 8.546], [4.436, 8.627, 12.767], [7.31, 9.97, 7.193], [1.006, 6.501, 10.204], [8.913, 8.272, 10.684], [4.71, 5.647, 6.321], [8.65, 3.529, 10.292], [0.608, 2.029, 7.967], [0.932, 1.259, 5.457], [1.072, 0.778, 10.228], [3.703, 7.352, 7.999], [4.129, 5.941, 12.439], [5.804, 9.42, 7.261], [3.036, 0.225, 11.78], [9.789, 7.631, 15.846], [8.168, 1.87, 6.812], [10.47, 1.576, 9.365], [9.794, 10.191, 6.688], [4.039, 0.233, 14.262], [2.148, 7.674, 12.197], [10.156, 0.472, 17.607], [0.265, 6.257, 5.568], [1.03, 7.616, 7.641], [5.348, 8.243, 6.193], [2.071, 10.156, 7.11], [5.714, 8.797, 8.765], [7.937, 3.423, 7.185], [10.14, 2.882, 10.242], [8.584, 0.428, 7.435], [2.639, 1.04, 10.468], [4.414, 2.944, 9.599], [0.711, 7.207, 11.682], [6.418, 3.913, 7.008], [10.377, 4.962, 6.475], [2.784, 7.264, 5.583], [4.238, 7.513, 10.458], [10.342, 8.568, 11.422], [9.627, 2.583, 19.006], [9.692, 6.852, 17.278], [0.256, 6.779, 8.806], [4.229, 10.224, 12.768], [8.06, 7.304, 11.622], [2.973, 2.084, 6.887], [9.378, 7.648, 9.226], [0.846, 8.879, 5.241], [10.351, 6.252, 12.668], [8.918, 4.305, 6.23], [8.707, 10.26, 17.118], [3.605, 0.275, 24.695], [10.225, 7.272, 23.232], [6.091, 2.023, 22.931], [8.758, 5.612, 20.588], [6.088, 5.522, 22.939], [4.645, 7.24, 21.145], [3.831, 2.249, 16.046], [7.46, 3.957, 20.805], [10.358, 5.525, 19.314], [10.15, 8.904, 19.119], [0.84, 9.021, 22.939], [4.996, 5.637, 19.229], [0.837, 5.523, 22.945], [0.844, 7.274, 18.838], [1.093, 3.288, 17.308], [2.312, 2.023, 24.323], [5.937, 0.328, 19.218], [8.853, 3.771, 24.7], [8.814, 2.028, 22.736], [4.995, 8.923, 19.185], [10.0, 0.359, 20.88], [3.567, 2.03, 22.739], [7.431, 0.218, 20.725], [10.224, 3.773, 23.228], [3.23, 1.917, 20.78], [2.164, 9.002, 18.969], [0.771, 3.768, 19.617], [8.464, 2.096, 20.599], [6.09, 9.022, 22.936], [4.733, 3.64, 20.968], [9.916, 3.785, 21.166], [3.565, 9.021, 22.743], [3.603, 3.772, 24.698], [8.811, 5.522, 22.743], [2.311, 5.521, 24.328], [3.449, 8.884, 20.585], [2.233, 0.103, 20.908], [8.75, 9.111, 20.564], [2.31, 9.021, 24.327], [0.96, 0.044, 19.244], [8.853, 0.275, 24.69], [8.852, 7.272, 24.702], [7.56, 9.021, 24.324], [9.874, 7.314, 21.156], [10.228, 0.273, 23.223], [6.412, 3.771, 24.749], [3.562, 5.522, 22.742], [7.562, 2.023, 24.32], [3.602, 7.272, 24.696], [4.978, 0.273, 23.225], [6.414, 0.274, 24.749], [1.162, 3.771, 24.755], [3.458, 5.412, 20.637], [7.56, 5.521, 24.326], [4.261, 1.801, 19.026], [8.137, 2.284, 14.573], [1.165, 0.274, 24.75], [1.162, 7.274, 24.759], [6.412, 7.273, 24.752], [7.736, 9.813, 18.374], [4.743, 0.272, 21.015], [8.174, 1.114, 16.387], [4.974, 3.772, 23.224], [8.814, 9.019, 22.741], [1.736, 1.984, 19.36], [2.193, 6.946, 20.363], [0.84, 2.024, 22.936], [4.974, 7.27, 23.226], [2.75, 4.339, 18.839], [6.078, 7.264, 18.963], [7.53, 7.412, 20.287], [2.137, 3.797, 21.15], [5.269, 0.092, 17.168], [3.769, 0.183, 16.173], [4.995, 3.639, 17.483], [7.566, 5.304, 18.636], [10.155, 2.126, 15.108], [6.776, 7.224, 17.108], [2.382, 0.835, 17.37], [8.03, 0.781, 13.204], [7.853, 5.711, 16.679], [8.713, 3.84, 16.558], [6.925, 2.113, 19.123], [8.795, 6.58, 15.028], [4.915, 5.878, 14.226], [8.423, 4.016, 13.62], [8.43, 5.771, 12.844], [6.696, 6.178, 13.472], [6.038, 3.889, 19.306], [9.086, 9.095, 16.044], [0.793, 7.762, 15.253], [7.29, 0.666, 11.545], [9.955, 2.434, 16.898], [2.912, 9.038, 16.188], [2.017, 6.822, 17.326], [3.045, 2.731, 17.76], [6.363, 4.931, 15.864], [5.712, 2.154, 9.762], [3.416, 6.88, 15.002]]}, "structure_after_r2SCAN": {"cell_angstrom": [10.5, 10.5, 30.0], "elements": "Si Si O O Si O O Si O Si Si Si O O O O Si Si O O O O Si O O O O O Si O Si O O O O O Si O Si O Si O O O O O O O O O Si O Si Si Si Si O Si O O O O O Si Si O O O O O O Si O Hf O Hf O O O O O O O O O Hf O Hf Hf O O O O O O Hf Hf O Hf Hf O O O O O O Hf Hf O Hf Hf Hf O O Hf O Hf O O Hf O Hf O O Hf Hf O Hf O O O O O O Hf O O O O Hf O Hf O O O Nb O O O O O O Nb O O O Sn O Nb O Sn O O Nb Nb O O Nb O O O", "tags": "011000010001101000101101010110100101011010111000000101110001111011010101222121111121211212211212111121122221112122212222222212112221112211221111111111111111111111111111111", "positions_angstrom": [[4.136, 7.156, 6.44], [5.83, 3.125, 15.963], [7.806, 2.223, 11.07], [8.192, 3.64, 8.758], [0.783, 10.255, 6.092], [3.46, 0.611, 9.124], [5.888, 6.121, 8.659], [3.954, 7.242, 12.035], [10.328, 5.417, 8.037], [1.398, 2.364, 6.586], [1.23, 7.497, 6.011], [2.828, 7.176, 16.114], [8.289, 9.59, 10.854], [1.045, 3.868, 6.162], [3.129, 2.634, 10.499], [9.166, 0.664, 8.957], [3.33, 0.616, 7.517], [4.938, 7.411, 9.056], [4.916, 3.768, 14.769], [4.761, 0.127, 6.978], [6.891, 2.096, 15.347], [8.438, 4.724, 11.188], [5.347, 4.935, 7.637], [5.788, 0.274, 12.215], [4.253, 4.158, 8.546], [4.547, 8.553, 12.782], [7.31, 9.97, 7.193], [1.11, 6.418, 10.138], [9.123, 8.179, 10.847], [4.71, 5.647, 6.321], [8.608, 3.424, 10.293], [0.608, 2.029, 7.967], [0.932, 1.259, 5.457], [1.121, 0.776, 10.262], [3.703, 7.352, 7.999], [4.585, 5.851, 12.485], [5.804, 9.42, 7.261], [3.223, 0.216, 11.791], [10.344, 7.282, 16.047], [8.168, 1.87, 6.812], [10.499, 1.543, 9.372], [9.794, 10.191, 6.688], [4.222, 0.096, 14.322], [2.371, 7.292, 12.283], [10.831, 0.133, 17.736], [0.265, 6.257, 5.568], [1.03, 7.616, 7.641], [5.348, 8.243, 6.193], [2.071, 10.156, 7.11], [5.714, 8.797, 8.765], [7.937, 3.423, 7.185], [10.121, 2.831, 10.26], [8.584, 0.428, 7.435], [2.703, 1.024, 10.504], [4.432, 2.943, 9.583], [0.933, 6.999, 11.674], [6.418, 3.913, 7.008], [10.377, 4.962, 6.475], [2.784, 7.264, 5.583], [4.303, 7.413, 10.487], [10.603, 8.399, 11.514], [10.287, 2.22, 19.147], [10.236, 6.527, 17.484], [0.256, 6.779, 8.806], [4.388, 10.158, 12.801], [8.316, 7.195, 11.799], [2.973, 2.084, 6.887], [9.445, 7.631, 9.328], [0.846, 8.879, 5.241], [10.589, 6.006, 12.638], [8.918, 4.305, 6.23], [9.372, 9.955, 17.234], [4.375, -0.116, 24.836], [10.995, 6.882, 23.373], [6.861, 1.632, 23.073], [9.468, 5.212, 20.736], [6.859, 5.131, 23.08], [5.435, 6.872, 21.256], [4.41, 1.954, 16.182], [8.172, 3.564, 20.972], [11.053, 5.117, 19.453], [10.803, 8.577, 19.264], [1.61, 8.63, 23.08], [5.663, 5.219, 19.396], [1.608, 5.133, 23.086], [1.469, 6.926, 19.12], [1.759, 2.879, 17.457], [3.082, 1.633, 24.465], [6.616, -0.05, 19.268], [9.624, 3.381, 24.841], [9.584, 1.637, 22.877], [5.677, 8.565, 19.325], [10.725, -0.011, 21.05], [4.337, 1.639, 22.881], [8.145, -0.175, 20.835], [10.995, 3.382, 23.37], [3.952, 1.511, 20.936], [2.83, 8.629, 19.148], [1.458, 3.366, 19.762], [9.164, 1.707, 20.753], [6.86, 8.631, 23.078], [5.46, 3.24, 21.109], [10.639, 3.383, 21.317], [4.336, 8.63, 22.884], [4.373, 3.381, 24.839], [9.582, 5.131, 22.884], [3.081, 5.131, 24.47], [4.156, 8.517, 20.734], [2.947, -0.282, 21.062], [9.454, 8.751, 20.752], [3.081, 8.63, 24.468], [1.648, -0.317, 19.385], [9.624, -0.116, 24.831], [9.622, 6.882, 24.843], [8.33, 8.63, 24.466], [10.673, 6.92, 21.254], [10.998, -0.118, 23.364], [7.182, 3.38, 24.891], [4.332, 5.131, 22.883], [8.332, 1.633, 24.461], [4.372, 6.881, 24.838], [5.748, -0.118, 23.366], [7.185, -0.116, 24.891], [1.932, 3.38, 24.897], [4.137, 4.999, 20.789], [8.33, 5.13, 24.468], [4.937, 1.399, 19.152], [8.741, 2.13, 14.746], [1.935, -0.117, 24.891], [1.932, 6.884, 24.9], [7.182, 6.882, 24.893], [8.371, 9.513, 18.445], [5.473, -0.098, 21.151], [8.872, 0.819, 16.509], [5.744, 3.381, 23.366], [9.584, 8.628, 22.883], [2.441, 1.601, 19.53], [2.941, 6.59, 20.553], [1.61, 1.634, 23.078], [5.745, 6.88, 23.367], [3.411, 3.977, 18.976], [6.726, 6.869, 19.277], [8.272, 7.038, 20.497], [2.851, 3.413, 21.3], [5.849, -0.253, 17.216], [4.317, -0.162, 16.255], [5.624, 3.26, 17.644], [8.234, 4.937, 18.838], [10.777, 1.91, 15.213], [7.341, 6.854, 17.367], [3.028, 0.439, 17.516], [8.479, 0.696, 13.309], [8.411, 5.406, 16.838], [9.293, 3.5, 16.681], [7.603, 1.742, 19.274], [9.314, 6.276, 15.226], [5.322, 5.562, 14.264], [8.818, 3.817, 13.696], [8.717, 5.565, 12.905], [7.111, 6.08, 13.761], [6.747, 3.513, 19.453], [9.713, 8.777, 16.172], [1.341, 7.375, 15.435], [7.557, 0.545, 11.761], [10.582, 2.108, 17.018], [3.547, 8.636, 16.257], [2.562, 6.498, 17.544], [3.717, 2.365, 17.92], [6.919, 4.574, 16.066], [5.733, 2.165, 9.649], [3.85, 6.362, 15.209]]}, "run_times": ["melt and quench of 2 cells with the learned potential PET-MAD, 64 runs (171 atoms): 3,361 to 6,929 s each on 4 vCPUs (AMD EPYC, Intel Xeon).", "r²SCAN relaxation, 128 runs (171 atoms): 155 to 892 s each on 16 vCPUs (AMD EPYC, Intel Xeon).", "HSE06 single point, 4 runs (171 atoms): 633 to 824 s each on 16 vCPUs (AMD EPYC, Intel Xeon)."]}